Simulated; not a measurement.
{"formula": "Lu2MnO2Se2", "space_group": "P-4m2", "property": "magnetocrystalline anisotropy and orbital moments", "method": {"name": "r²SCAN with spin–orbit coupling, in the projected form, by second variation", "program": "dft", "known_error": "On insulators with first-row d³ or high-spin d⁵ ions in our tests, it missed the measured anisotropy by up to 0.35 meV per magnetic atom. On eight of those in the DFT code, second variation missed by up to 0.13 meV, which was half of that crystal's measured value, and gave the wrong sign for one with a tiny anisotropy. r²SCAN has no unique form for spins that can tilt. On 60 random magnets with small cells, in the DFT code but with older PAW data and coarser k-meshes, the spin–orbit part in its multicollinear form, which we trust less, differed from the projected form's by a median of 21%, and had the other sign for 6. In the projected form, second variation came within 10% of self-consistent runs for 56 of the 58 of those that had both."}, "notes": ["In the calculated order, spins are opposed in all of the Mn–Mn pairs at 3.78 Å and in none at 5.35 Å. The real crystal's pattern can be another.", "The anisotropy is for 0 K, and includes the dipolar energy. We haven't tested the orbital moments against measurements.", "The remaining notes are on the crystal's structure and ground state.", "r²SCAN can choose the wrong magnetic order, or give one to a crystal that really has none."], "caution": "Some of these results are doubtful; see the notes after them.", "values": {"anisotropy_constant_MJ_per_m3": -0.16, "anisotropy_energy_meV_per_magnetic_atom": -0.13, "easy_plane_at_right_angles_to": "c", "direction_is_clear_of_the_known_error": false, "orbital_moments_μB": {"spins along c": {"Mn": 0.013}, "spins along a": {"Mn": 0.017}}}, "structure": {"cell": {"a": 3.784, "c": 8.905}, "sites": [["Lu", "2g", 0, 0.5, 0.3773], ["Mn", "1a", 0, 0, 0], ["O", "1c", 0.5, 0.5, 0.5], ["O", "1d", 0, 0, 0.5], ["Se", "2g", 0, 0.5, 0.8141]], "relaxed_in": "r²SCAN", "starting_structure": "a guess, made by putting other elements into another crystal's structure, and relaxing or resizing it with learned potentials"}, "ground_state": {"method": "r²SCAN", "program": "dft", "energy_above_hull_meV_per_atom": 41, "magnetic_order": "antiferromagnetic"}, "notes_on_the_results": {"notes": ["Spin–orbit coupling is added to the collinear state by second variation. In r²SCAN the spin moments within atomic spheres are Mn ±4.18 μB. Without spin–orbit coupling, and on a rough k-mesh, the gap is about 2.3 eV.", "The spins come out lying in the plane at right angles to c. Along c they cost 0.130 meV per magnetic atom more, so K = −0.163 MJ/m³, to within about 0.001 from the k-points and their smearing. In our tests on insulators semilocal functionals have missed by as much as this K, so which direction is easiest is in some doubt.", "In meV per magnetic atom, the energy along a less that along c is made of −0.166 from spin–orbit coupling in second variation and +0.036 from the dipolar fields between the atoms (without a sample's shape). Half the change in each element's spin–orbit energy is Lu +0.003, Mn −0.081, O +0.000, Se −0.085. That splits what two elements cause together equally between them, and would add up to the first part if second order were exact.", "Orbital moments are means over a site's atoms, projected on orthogonalised (Löwdin) atomic orbitals, in second variation, and positive where parallel to the atom's spin.", "The dipolar part is summed over the spin density of the run without spin–orbit coupling. It leaves out each atom's field on itself, taking an atom to be all the points that lie nearest to it. With touching spheres as the atoms, it would be +0.031 meV per magnetic atom, in place of +0.036.", "In its projected form, r²SCAN sees the spin density only along the direction that is being tested, so a tilt of the spins away from that direction has no exchange field.", "The finest k-mesh has 600 points, with a smearing of 0.05 eV. The directions are compared by their free energies at that smearing. The PAW data and the cutoff, of 594 eV, are the defaults of the DFT code.", "The remaining notes are on the crystal's structure and ground state.", "Without a U, the gap in r²SCAN of a compound with moments on an open d shell can be several times too narrow."]}, "run_times": {"this_property": ["r²SCAN single point (14 atoms, 75 k-points, spin-polarised): 19 s on 4 vCPUs (Intel Xeon).", "NumPy and SciPy, dipolar sum over the spin density: 7 s on 4 vCPUs (Intel Xeon).", "r²SCAN single point with force-theorem magnetic anisotropy, continued from the converged state (14 atoms, 75 k-points, 600-point k-mesh for the non-self-consistent bands, spin-polarised): 4.1 min on 4 vCPUs (Intel Xeon).", "Together these used 18 vCPU-minutes."]}}